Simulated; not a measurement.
{"formula": "CsY(CO3)2", "space_group": "C2/c", "property": "Bader charges", "method": {"name": "r²SCAN, with Bader's analysis of the density", "program": "our DFT code", "known_error": "In our tests on over 100 crystals, our DFT code's and VASP's mean charges of an element differed by 0.01 e in the median, and by about 0.3 e at most, in perchlorates, where our DFT code's match a calculation with all the electrons."}, "notes": ["A Bader charge is not an oxidation state: in a salt it's usually smaller, and in an alloy it also counts how the atoms share the space.", "Our own script averages the atoms' charges, and gives any maximum of the density on a bond between two like atoms of a non-metal or metalloid to those atoms.", "The remaining notes are on the crystal's structure and ground state.", "The gap in r²SCAN is typically 20 to 30% too narrow, by our tests."], "caution": "The crystal's structure or ground state is in some doubt; see the notes after the results.", "values": {"mean_charges_e": {"Cs": 0.9, "Y": 2.36, "C": 2.35, "O": -1.33}, "mean_basin_volumes_Å3": {"Cs": 32.1, "Y": 12.4, "C": 3.0, "O": 15.3}}, "structure": {"cell": {"a": 9.031, "b": 9.225, "c": 7.325, "beta": 111.06}, "sites": [["Cs", "4e", 0, 0.0959, 0.25], ["Y", "4e", 0, 0.5939, 0.25], ["C", "8f", 0.2186, 0.3713, 0.2352], ["O", "8f", 0.0825, 0.378, 0.0902], ["O", "8f", 0.1767, 0.2227, 0.7566], ["O", "8f", 0.2389, 0.4657, 0.3708]], "relaxed_in": "r²SCAN", "starting_structure": "a calculated one from the Alexandria database"}, "ground_state": {"method": "r²SCAN", "program": "our DFT code", "energy_above_hull_meV_per_atom": 12, "magnetic_order": "none"}, "notes_on_the_results": {"notes": ["The remaining notes are on the crystal's structure and ground state.", "The crystal lies 12 meV per atom above another structure of this formula, one built by analogy with a form of CsGdC₂O₆, in space group P-1."]}, "run_times": {"this_property": ["Our DFT code, r²SCAN single point with Bader charges (20 atoms, 144 k-points): 15 s on 16 vCPUs (Intel Xeon)."]}}